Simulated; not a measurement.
{"formula": "Y2Mo2O7", "space_group": "I4_1/a", "property": "orbital make-up of the electronic states", "method": {"name": "r²SCAN+U (U = 2.7 eV on Mo), with Löwdin's projections of the states", "program": "our DFT code", "known_error": "In our tests on eleven compounds of Cr to Ni, VASP's U, which acts on other orbitals than our DFT code's, gave the d states 1 to 9 points more of the valence edge, in one made the lowest empty state another band's, and moved the d states' centre up by up to 0.4 eV and the anion's p down by up to 0.6 in the five where those were compared, while another choice of orbitals often changes a share by 10 to 60% of itself."}, "notes": ["Our DFT code projects the states on free atoms' orbitals, made orthogonal by Löwdin's method, and our own script averages over energy, so counts and shares are approximate.", "A shell's centre is the mean energy of the middle 80% of its filled states, over all its element's atoms, and its marks are the means around their 10% and 90% points. Its count includes its share of the bonds, so a formally empty shell has one too.", "What a shell has below the lowest energy that is counted, as in the 2s bands of N, O and F, is left out, so its count can be short.", "Energies are from the valence-band top, and states are counted down to −12 eV. A shell may have gaps between its marks, so its centre is a mean and needn't be a level. Weight in a distant band can pull a mark far out, and the centre too.", "The U lowers the filled states of the shell that it acts on and raises the empty ones, so these figures depend on its size.", "The shares of the highest filled and the lowest empty state are means over any states that are degenerate with them. Those within 0.3 eV can differ, since a flatter band nearby can outweigh that state.", "The rest of the states lies in shells that aren't named, such as most elements' outer s, or in no orbital, as between the atoms. Most metals' empty p shells aren't projected on, so their neighbours' counts and shares take in part of that weight.", "The d shell of Y is wide enough to take in part of the neighbours' states, so its weight in the filled states can be too high.", "The remaining notes are on the crystal's structure and ground state.", "The gap in r²SCAN+U may be too narrow, but a U on Mo or W can also open a gap in a crystal that is really a metal.", "r²SCAN+U can choose the wrong magnetic order, or give one to a crystal that really has none.", "With a U, an order of the d orbitals can distort a crystal far more than it really does."], "caution": "The crystal's structure or ground state is in some doubt; see the notes after the results.", "values": {"filled_shells": {"Y 4d": {"electrons_per_atom": 1.1, "centre_eV": -4.5, "lower_mark_eV": -6.1, "upper_mark_eV": -2.6}, "Mo 4d": {"electrons_per_atom": 3.7, "centre_eV": -3.96, "lower_mark_eV": -6.6, "upper_mark_eV": -0.5}, "O 2p": {"electrons_per_atom": 4.9, "centre_eV": -4.03, "lower_mark_eV": -6.1, "upper_mark_eV": -2.3}}, "shares_within_0.3_eV_of_the_valence_band_top_percent": {"Mo 4d": 56, "O 2p": 39, "Y 4d": 2, "the rest": 3}, "shares_within_0.3_eV_of_the_conduction_band_bottom_percent": {"Mo 4d": 77, "O 2p": 19, "Y 4d": 2, "the rest": 2}, "shares_of_the_highest_filled_state_percent": {"Mo 4d": 53, "O 2p": 42, "Y 4d": 2, "the rest": 3}, "shares_of_the_lowest_empty_state_percent": {"Mo 4d": 80, "O 2p": 16, "Y 4d": 3, "the rest": 1}, "other_spins_edge_below_the_valence_band_top_eV": 1.97, "other_spins_edge_above_the_conduction_band_bottom_eV": 1.27, "top_and_bottom_have_opposite_spins": false}, "structure": {"origin_choice": 2, "cell": {"a": 7.288, "c": 10.278}, "sites": [["Y", "8c", 0, 0, 0], ["Mo", "8d", 0, 0, 0.5], ["O", "4a", 0, 0.25, 0.125], ["O", "8e", 0, 0.25, 0.413], ["O", "16f", 0.2102, 0.0337, 0.6334]], "relaxed_in": "r²SCAN+U (U = 2.7 eV on Mo)", "starting_structure": "a measured one from the Crystallography Open Database"}, "ground_state": {"method": "r²SCAN+U", "program": "our DFT code", "energy_above_hull_meV_per_atom": 0, "magnetic_order": "ferromagnetic"}, "notes_on_the_results": {"notes": ["The remaining notes are on the crystal's structure and ground state.", "The crystal's relaxation began in space group Fd-3m with 22 atoms in the primitive cell, and didn't keep that symmetry.", "The electrons with a U may settle in several states, and this is the lowest that a search found in this cell."]}, "run_times": {"this_property": ["Our DFT code, r²SCAN+U single point with density of states (22 atoms, 6×6×6 k-mesh, 11×11×11 k-mesh for the density of states, spin-polarised): 97 s on 16 vCPUs (AMD EPYC)."]}}